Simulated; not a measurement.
{"material": "amorphous Al₀.₉Zr₀.₁O₁.₃₃N₀.₁₅ on GaN", "family": "amorphous insulators on GaN and silicon carbide", "design": {"channel": "GaN", "host": "Al", "guest": "Zr", "share": 0.1, "nitrogen": 0.1}, "what": "one periodic stack of amorphous Al₀.₉Zr₀.₁O₁.₃₃N₀.₁₅ and GaN(0001), with two interfaces", "formula": "Al46Ga120Zr5H18N128O76", "method": "Quenched from the melt with the learned potential PET-MAD, and partly relaxed in r²SCAN with the channel's inner planes held. The barriers use this stack's line-up, HSE06 edges for the channel, and dielectric-dependent PBE0 edges for the vibrating glass. The channel is two mirrored halves, whose backs are capped with hydrogen and face each other across a gap.", "check_against_measurements": {"summary": "Barriers for holes were compared with 18 photoemission values from three groups, mostly of simple oxides on GaN. A change of insulator within one group's values was 0.63 eV off, against 1.03 eV for predicting no change, but among the metal oxides alone it was hardly better than predicting no change. Barriers for electrons failed the same check (1.6 eV off, no better than no change), and oxynitrides, the interface's own dipole and the other properties are unchecked.", "properties": {"barrier for holes": {"bar": "missed, with an error in a change of 0.63 eV, where 0.5 was allowed and predicting no change gives 1.03", "least_change_taken_as_resolved": "0.65 eV"}}, "failed": {"barrier for electrons": "an error in a change of 1.63 eV, against a bar of 0.50 and 1.60 for predicting no change"}}, "known_limit": "Against 12 measured cases on GaN and SiC, ten of this method's conduction edges were within about 0.8 eV, as often high as low. MgO's was about 3 eV too low, and that of an oxide of Al and Ti 1.5 eV too high. So a change in the barrier for electrons between insulators was no better than predicting none.", "caveats": ["By our own rule, a cell is partly crystallised if its cations' strongest Bragg peak is over half a perfect crystal's. Glassy ones have 0.15 to 0.4 of it, and some lie between.", "The hybrid's gaps of these glasses can miss those of real films by about 2 eV either way. Silica's is 9.9 eV against a measured 8.9 (Afanas'ev and Stesmans, 2000), and MgO's barriers on GaN are 2.3 eV for holes and 0.1 for electrons, against a measured 1.2 and 2.8 (Supardan and colleagues, 2019)."], "against_photoemission": "This very pair wasn't compared. In the check's Al₂O₃ on GaN, the insulator's conduction edge over the channel's valence edge is 0.13 eV above the median of 3 series of measurements (whose values span 0.8 eV), and the barrier for holes is within 0.1 eV of the median of 2 series of measurements (whose values span 0.8 eV). Nitrogen moves the valence edge, and this design may miss by another amount.", "quench_ps": 13.8, "partly_crystallised": false, "strongest_bragg_peak_of_the_cations": 0.231, "barriers_ev": {"electrons": 1.498, "holes": 1.881}, "r2scan_gap_at_one_k_point_ev": 0.08, "largest_force_left_ev_angstrom": 0.091, "structure_from_learned_potential": {"lattice_angstrom": [[9.567, 5.524, 0.0], [-9.567, 5.524, 0.0], [0.0, 0.0, 45.195]], "sites_fractional": [["Ga", 0.0055, 0.4999, 0.6174], ["Ga", 0.165, 0.8398, 0.619], ["Ga", 0.0002, 0.0077, 0.6203], ["Ga", 0.1684, 0.3378, 0.6222], ["Ga", 0.3404, 0.6693, 0.6213], ["Ga", 0.3295, 0.1734, 0.6208], ["Ga", 0.5082, 0.5014, 0.6217], ["Ga", 0.6722, 0.8402, 0.6221], ["Ga", 0.5004, 0.0094, 0.6205], ["Ga", 0.6718, 0.3359, 0.6181], ["Ga", 0.8403, 0.6696, 0.6192], ["Ga", 0.8346, 0.1709, 0.6172], ["N", 0.1745, 0.6744, 0.6071], ["N", 0.332, 0.0054, 0.6074], ["N", 0.1667, 0.1737, 0.606], ["N", 0.339, 0.5019, 0.6079], ["N", 0.5031, 0.8403, 0.6089], ["N", 0.5016, 0.3328, 0.6065], ["N", 0.6726, 0.6733, 0.6076], ["N", 0.832, 0.002, 0.6056], ["N", 0.6661, 0.1684, 0.6049], ["N", 0.839, 0.5032, 0.6052], ["N", 0.9998, 0.8386, 0.6057], ["N", 0.0047, 0.335, 0.6055], ["Ga", 0.1686, 0.6683, 0.5631], ["Ga", 0.3334, 0.0012, 0.5633], ["Ga", 0.1666, 0.1678, 0.5631], ["Ga", 0.3338, 0.4995, 0.5639], ["Ga", 0.5008, 0.8344, 0.5639], ["Ga", 0.4996, 0.3331, 0.5632], ["Ga", 0.6672, 0.6677, 0.5636], ["Ga", 0.8329, 0.9993, 0.5628], ["Ga", 0.6663, 0.1667, 0.5622], ["Ga", 0.8339, 0.5005, 0.5622], ["Ga", 0.9997, 0.8342, 0.5626], ["Ga", 0.0014, 0.3332, 0.5624], ["N", 0.0, 0.5, 0.5492], ["N", 0.1667, 0.8333, 0.5492], ["N", 0.0, 0.0, 0.5492], ["N", 0.1667, 0.3333, 0.5492], ["N", 0.3333, 0.6667, 0.5492], ["N", 0.3333, 0.1667, 0.5492], ["N", 0.5, 0.5, 0.5492], ["N", 0.6667, 0.8333, 0.5492], ["N", 0.5, 0.0, 0.5492], ["N", 0.6667, 0.3333, 0.5492], ["N", 0.8333, 0.6667, 0.5492], ["N", 0.8333, 0.1667, 0.5492], ["Ga", 0.0, 0.5, 0.5059], ["Ga", 0.1667, 0.8333, 0.5059], ["Ga", 0.0, 0.0, 0.5059], ["Ga", 0.1667, 0.3333, 0.5059], ["Ga", 0.3333, 0.6667, 0.5059], ["Ga", 0.3333, 0.1667, 0.5059], ["Ga", 0.5, 0.5, 0.5059], ["Ga", 0.6667, 0.8333, 0.5059], ["Ga", 0.5, 0.0, 0.5059], ["Ga", 0.6667, 0.3333, 0.5059], ["Ga", 0.8333, 0.6667, 0.5059], ["Ga", 0.8333, 0.1667, 0.5059], ["N", 0.1667, 0.6667, 0.4917], ["N", 0.3333, 1.0, 0.4917], ["N", 0.1667, 0.1667, 0.4917], ["N", 0.3333, 0.5, 0.4917], ["N", 0.5, 0.8333, 0.4917], ["N", 0.5, 0.3333, 0.4917], ["N", 0.6667, 0.6667, 0.4917], ["N", 0.8333, 1.0, 0.4917], ["N", 0.6667, 0.1667, 0.4917], ["N", 0.8333, 0.5, 0.4917], ["N", 0.0, 0.8333, 0.4917], ["N", 1.0, 0.3333, 0.4917], ["Ga", 0.1667, 0.6667, 0.4484], ["Ga", 0.3333, 1.0, 0.4484], ["Ga", 0.1667, 0.1667, 0.4484], ["Ga", 0.3333, 0.5, 0.4484], ["Ga", 0.5, 0.8333, 0.4484], ["Ga", 0.5, 0.3333, 0.4484], ["Ga", 0.6667, 0.6667, 0.4484], ["Ga", 0.8333, 1.0, 0.4484], ["Ga", 0.6667, 0.1667, 0.4484], ["Ga", 0.8333, 0.5, 0.4484], ["Ga", 0.0, 0.8333, 0.4484], ["Ga", 1.0, 0.3333, 0.4484], ["N", 0.0, 0.5, 0.4343], ["N", 0.1667, 0.8333, 0.4343], ["N", 0.0, 0.0, 0.4343], ["N", 0.1667, 0.3333, 0.4343], ["N", 0.3333, 0.6667, 0.4343], ["N", 0.3333, 0.1667, 0.4343], ["N", 0.5, 0.5, 0.4343], ["N", 0.6667, 0.8333, 0.4343], ["N", 0.5, 0.0, 0.4343], ["N", 0.6667, 0.3333, 0.4343], ["N", 0.8333, 0.6667, 0.4343], ["N", 0.8333, 0.1667, 0.4343], ["Ga", 0.0, 0.5, 0.3909], ["Ga", 0.1667, 0.8333, 0.3909], ["Ga", 0.0, 0.0, 0.3909], ["Ga", 0.1667, 0.3333, 0.3909], ["Ga", 0.3333, 0.6667, 0.3909], ["Ga", 0.3333, 0.1667, 0.3909], ["Ga", 0.5, 0.5, 0.3909], ["Ga", 0.6667, 0.8333, 0.3909], ["Ga", 0.5, 0.0, 0.3909], ["Ga", 0.6667, 0.3333, 0.3909], ["Ga", 0.8333, 0.6667, 0.3909], ["Ga", 0.8333, 0.1667, 0.3909], ["N", 0.1667, 0.6667, 0.3768], ["N", 0.3333, 1.0, 0.3768], ["N", 0.1667, 0.1667, 0.3768], ["N", 0.3333, 0.5, 0.3768], ["N", 0.5, 0.8333, 0.3768], ["N", 0.5, 0.3333, 0.3768], ["N", 0.6667, 0.6667, 0.3768], ["N", 0.8333, 1.0, 0.3768], ["N", 0.6667, 0.1667, 0.3768], ["N", 0.8333, 0.5, 0.3768], ["N", 0.0, 0.8333, 0.3768], ["N", 1.0, 0.3333, 0.3768], ["H", 0.3333, 1.0, 0.3542], ["H", 0.1667, 0.1667, 0.3542], ["H", 0.3333, 0.5, 0.3542], ["H", 0.5, 0.8333, 0.3542], ["H", 0.6667, 0.6667, 0.3542], ["H", 0.6667, 0.1667, 0.3542], ["H", 0.8333, 0.5, 0.3542], ["H", 0.0, 0.8333, 0.3542], ["H", 1.0, 0.3333, 0.3542], ["Ga", 0.9995, 0.495, 0.0014], ["Ga", 0.1654, 0.8291, 0.9974], ["Ga", 0.9932, 0.994, 0.0002], ["Ga", 0.1598, 0.3239, 0.0027], ["Ga", 0.3338, 0.6621, 0.0015], ["Ga", 0.3262, 0.163, 0.9985], ["Ga", 0.5005, 0.495, 0.0025], ["Ga", 0.6671, 0.8261, 0.0024], ["Ga", 0.5012, 0.9978, 0.001], ["Ga", 0.6628, 0.3295, 0.0007], ["Ga", 0.8305, 0.6594, 0.9998], ["Ga", 0.8318, 0.1663, 0.9987], ["N", 0.1673, 0.6651, 0.0135], ["N", 0.3308, 0.9963, 0.0121], ["N", 0.1595, 0.159, 0.0146], ["N", 0.3293, 0.4914, 0.0141], ["N", 0.4996, 0.8302, 0.0143], ["N", 0.4941, 0.3255, 0.0146], ["N", 0.6654, 0.6601, 0.0157], ["N", 0.8305, 0.999, 0.014], ["N", 0.6659, 0.1646, 0.0139], ["N", 0.8319, 0.4918, 0.015], ["N", 0.9998, 0.8304, 0.0129], ["N", 0.9987, 0.3298, 0.015], ["Ga", 0.1667, 0.6672, 0.0574], ["Ga", 0.3325, 0.9993, 0.0567], ["Ga", 0.166, 0.1652, 0.0579], ["Ga", 0.333, 0.499, 0.0581], ["Ga", 0.5003, 0.8335, 0.0579], ["Ga", 0.4992, 0.3317, 0.0578], ["Ga", 0.6672, 0.6659, 0.0584], ["Ga", 0.8336, 0.0008, 0.0575], ["Ga", 0.6672, 0.167, 0.0575], ["Ga", 0.8329, 0.4988, 0.0578], ["Ga", 0.0003, 0.8329, 0.0569], ["Ga", 0.9994, 0.3329, 0.0581], ["N", 0.0, 0.5, 0.0716], ["N", 0.1667, 0.8333, 0.0716], ["N", 0.0, 0.0, 0.0716], ["N", 0.1667, 0.3333, 0.0716], ["N", 0.3333, 0.6667, 0.0716], ["N", 0.3333, 0.1667, 0.0716], ["N", 0.5, 0.5, 0.0716], ["N", 0.6667, 0.8333, 0.0716], ["N", 0.5, 0.0, 0.0716], ["N", 0.6667, 0.3333, 0.0716], ["N", 0.8333, 0.6667, 0.0716], ["N", 0.8333, 0.1667, 0.0716], ["Ga", 0.0, 0.5, 0.1149], ["Ga", 0.1667, 0.8333, 0.1149], ["Ga", 0.0, 0.0, 0.1149], ["Ga", 0.1667, 0.3333, 0.1149], ["Ga", 0.3333, 0.6667, 0.1149], ["Ga", 0.3333, 0.1667, 0.1149], ["Ga", 0.5, 0.5, 0.1149], ["Ga", 0.6667, 0.8333, 0.1149], ["Ga", 0.5, 0.0, 0.1149], ["Ga", 0.6667, 0.3333, 0.1149], ["Ga", 0.8333, 0.6667, 0.1149], ["Ga", 0.8333, 0.1667, 0.1149], ["N", 0.1667, 0.6667, 0.1291], ["N", 0.3333, 1.0, 0.1291], ["N", 0.1667, 0.1667, 0.1291], ["N", 0.3333, 0.5, 0.1291], ["N", 0.5, 0.8333, 0.1291], ["N", 0.5, 0.3333, 0.1291], ["N", 0.6667, 0.6667, 0.1291], ["N", 0.8333, 1.0, 0.1291], ["N", 0.6667, 0.1667, 0.1291], ["N", 0.8333, 0.5, 0.1291], ["N", 0.0, 0.8333, 0.1291], ["N", 1.0, 0.3333, 0.1291], ["Ga", 0.1667, 0.6667, 0.1724], ["Ga", 0.3333, 1.0, 0.1724], ["Ga", 0.1667, 0.1667, 0.1724], ["Ga", 0.3333, 0.5, 0.1724], ["Ga", 0.5, 0.8333, 0.1724], ["Ga", 0.5, 0.3333, 0.1724], ["Ga", 0.6667, 0.6667, 0.1724], ["Ga", 0.8333, 1.0, 0.1724], ["Ga", 0.6667, 0.1667, 0.1724], ["Ga", 0.8333, 0.5, 0.1724], ["Ga", 0.0, 0.8333, 0.1724], ["Ga", 1.0, 0.3333, 0.1724], ["N", 0.0, 0.5, 0.1866], ["N", 0.1667, 0.8333, 0.1866], ["N", 0.0, 0.0, 0.1866], ["N", 0.1667, 0.3333, 0.1866], ["N", 0.3333, 0.6667, 0.1866], ["N", 0.3333, 0.1667, 0.1866], ["N", 0.5, 0.5, 0.1866], ["N", 0.6667, 0.8333, 0.1866], ["N", 0.5, 0.0, 0.1866], ["N", 0.6667, 0.3333, 0.1866], ["N", 0.8333, 0.6667, 0.1866], ["N", 0.8333, 0.1667, 0.1866], ["Ga", 0.0, 0.5, 0.2299], ["Ga", 0.1667, 0.8333, 0.2299], ["Ga", 0.0, 0.0, 0.2299], ["Ga", 0.1667, 0.3333, 0.2299], ["Ga", 0.3333, 0.6667, 0.2299], ["Ga", 0.3333, 0.1667, 0.2299], ["Ga", 0.5, 0.5, 0.2299], ["Ga", 0.6667, 0.8333, 0.2299], ["Ga", 0.5, 0.0, 0.2299], ["Ga", 0.6667, 0.3333, 0.2299], ["Ga", 0.8333, 0.6667, 0.2299], ["Ga", 0.8333, 0.1667, 0.2299], ["N", 0.1667, 0.6667, 0.244], ["N", 0.3333, 1.0, 0.244], ["N", 0.1667, 0.1667, 0.244], ["N", 0.3333, 0.5, 0.244], ["N", 0.5, 0.8333, 0.244], ["N", 0.5, 0.3333, 0.244], ["N", 0.6667, 0.6667, 0.244], ["N", 0.8333, 1.0, 0.244], ["N", 0.6667, 0.1667, 0.244], ["N", 0.8333, 0.5, 0.244], ["N", 0.0, 0.8333, 0.244], ["N", 1.0, 0.3333, 0.244], ["H", 0.3333, 1.0, 0.2666], ["H", 0.1667, 0.1667, 0.2666], ["H", 0.3333, 0.5, 0.2666], ["H", 0.5, 0.8333, 0.2666], ["H", 0.6667, 0.6667, 0.2666], ["H", 0.6667, 0.1667, 0.2666], ["H", 0.8333, 0.5, 0.2666], ["H", 0.0, 0.8333, 0.2666], ["H", 1.0, 0.3333, 0.2666], ["O", 0.021, 0.4999, 0.959], ["O", 0.6271, 0.0066, 0.7638], ["O", 0.8558, 0.2068, 0.9592], ["O", 0.6777, 0.8131, 0.9618], ["Al", 0.0343, 0.6563, 0.8782], ["Al", 0.7586, 0.4191, 0.8921], ["Al", 0.8181, 0.9096, 0.9373], ["Al", 0.6799, 0.1889, 0.6778], ["O", 0.3156, 0.1517, 0.762], ["N", 0.3668, 0.9616, 0.7254], ["O", 0.756, 0.869, 0.7444], ["Al", 0.6894, 0.1214, 0.7963], ["Al", 0.6995, 0.495, 0.674], ["N", 0.7406, 0.9933, 0.8127], ["O", 0.4707, 0.8095, 0.7136], ["Zr", 0.3462, 0.5834, 0.8778], ["Al", 0.4048, 0.7146, 0.8117], ["Al", 0.1847, 0.205, 0.8697], ["O", 0.5313, 0.1232, 0.8016], ["O", 0.1052, 0.0883, 0.9024], ["O", 0.1484, 0.797, 0.955], ["O", 0.1418, 0.8701, 0.7721], ["O", 0.777, 0.0515, 0.8677], ["O", 0.5047, 0.5331, 0.8641], ["O", 0.63, 0.3457, 0.8574], ["Al", 0.1653, 0.7338, 0.7852], ["O", 0.0141, 0.5831, 0.7939], ["O", 0.7303, 0.7716, 0.8538], ["O", 0.2795, 0.542, 0.8034], ["O", 0.2957, 0.1771, 0.662], ["Al", 0.5567, 0.1589, 0.9388], ["O", 0.5444, 0.7214, 0.7896], ["O", 0.8993, 0.8224, 0.7097], ["O", 0.3203, 0.8178, 0.8091], ["N", 0.9538, 0.2976, 0.8286], ["O", 0.6662, 0.5111, 0.9059], ["Zr", 0.5678, 0.5298, 0.788], ["N", 0.9903, 0.0241, 0.6613], ["O", 0.1698, 0.0084, 0.707], ["Al", 0.8255, 0.04, 0.6793], ["O", 0.5037, 0.0659, 0.6612], ["O", 0.4539, 0.3501, 0.8147], ["Al", 0.0299, 0.9041, 0.6813], ["O", 0.152, 0.5884, 0.8715], ["N", 0.1881, 0.3686, 0.8565], ["O", 0.7161, 0.6304, 0.7619], ["O", 0.893, 0.4708, 0.8612], ["Al", 0.5542, 0.9851, 0.7281], ["O", 0.3539, 0.7929, 0.9126], ["N", 0.8337, 0.3009, 0.8101], ["O", 0.9656, 0.7576, 0.8585], ["O", 0.3605, 0.2245, 0.8722], ["Al", 0.2435, 0.5225, 0.7609], ["O", 0.1556, 0.3227, 0.9563], ["O", 0.4617, 0.0188, 0.8591], ["O", 0.3575, 0.6491, 0.6635], ["Al", 0.7766, 0.4204, 0.8307], ["O", 0.2662, 0.2806, 0.715], ["O", 0.3712, 0.6479, 0.9615], ["O", 0.2593, 0.5196, 0.7171], ["O", 0.0649, 0.0582, 0.7561], ["O", 0.1633, 0.3505, 0.6651], ["Al", 0.267, 0.8835, 0.9227], ["O", 0.1699, 0.2355, 0.7956], ["Zr", 0.3885, 0.1056, 0.6908], ["O", 0.2833, 0.156, 0.9593], ["Al", 0.1873, 0.5203, 0.6809], ["Al", 0.0082, 0.8944, 0.8887], ["Al", 0.1407, 0.1423, 0.9415], ["O", 0.4944, 0.4832, 0.9597], ["Al", 0.9393, 0.4175, 0.7772], ["O", 0.1478, 0.6619, 0.7009], ["O", 0.1267, 0.833, 0.898], ["O", 0.9797, 0.0109, 0.9572], ["Al", 0.4809, 0.1487, 0.8827], ["Al", 0.2277, 0.9869, 0.7434], ["O", 0.7056, 0.3476, 0.6595], ["Al", 0.6604, 0.8865, 0.8482], ["Al", 0.999, 0.3428, 0.9424], ["O", 0.0781, 0.3835, 0.7698], ["O", 0.5576, 0.5026, 0.6602], ["O", 0.693, 0.0698, 0.703], ["Al", 0.485, 0.3745, 0.8529], ["O", 0.9123, 0.8585, 0.8042], ["O", 0.8671, 0.6378, 0.6614], ["O", 0.4778, 0.7636, 0.8471], ["Al", 0.5194, 0.7334, 0.6853], ["Al", 0.3398, 0.4827, 0.9483], ["O", 0.5667, 0.3569, 0.7666], ["N", 0.6645, 0.2264, 0.9042], ["Al", 0.6606, 0.662, 0.8878], ["Al", 0.6544, 0.4938, 0.9459], ["Al", 0.3855, 0.4663, 0.7188], ["O", 0.0412, 0.0744, 0.845], ["O", 0.9292, 0.5623, 0.9096], ["Al", 0.9795, 0.6323, 0.9454], ["O", 0.3639, 0.4459, 0.7586], ["Al", 0.2189, 0.2428, 0.7564], ["Al", 0.777, 0.1432, 0.901], ["O", 0.8128, 0.1686, 0.6575], ["O", 0.9632, 0.1158, 0.7079], ["Al", 0.7306, 0.689, 0.7259], ["O", 0.256, 0.6898, 0.7579], ["O", 0.6201, 0.3192, 0.959], ["N", 0.8236, 0.6265, 0.9597], ["O", 0.1253, 0.834, 0.6612], ["Al", 0.034, 0.6558, 0.6732], ["O", 0.2971, 0.4639, 0.9118], ["O", 0.5493, 0.6212, 0.7102], ["O", 0.5809, 0.2386, 0.7084], ["Al", 0.4416, 0.2142, 0.7911], ["Al", 0.8404, 0.7334, 0.8313], ["Al", 0.9265, 0.9764, 0.7318], ["O", 0.9568, 0.3005, 0.9027], ["Al", 0.3934, 0.9888, 0.8248], ["Al", 0.1465, 0.3658, 0.8141], ["O", 0.8434, 0.8214, 0.9068], ["Al", 0.8958, 0.1086, 0.8372], ["O", 0.7397, 0.5566, 0.8189], ["O", 0.7242, 0.9899, 0.922], ["Zr", 0.1008, 0.0188, 0.8007], ["Al", 0.0315, 0.4001, 0.8663], ["Al", 0.6785, 0.3766, 0.7365], ["O", 0.7233, 0.5229, 0.7122], ["Zr", 0.5195, 0.8275, 0.9359], ["Al", 0.1371, 0.1899, 0.6837], ["O", 0.6731, 0.8574, 0.6653], ["O", 0.8157, 0.3639, 0.7497], ["O", 0.2873, 0.0605, 0.8171], ["O", 0.3957, 0.065, 0.9175], ["O", 0.0448, 0.5151, 0.6581], ["O", 0.5219, 0.0044, 0.9593], ["Al", 0.2962, 0.7676, 0.7223], ["O", 0.5457, 0.7109, 0.9043], ["Al", 0.6838, 0.887, 0.7777]]}, "structure_after_r2scan": {"lattice_angstrom": [[9.567, 5.524, 0.0], [-9.567, 5.524, 0.0], [0.0, 0.0, 45.195]], "sites_fractional": [["Ga", 0.0051, 0.4995, 0.6178], ["Ga", 0.1657, 0.8393, 0.6192], ["Ga", 0.0006, 0.0076, 0.6206], ["Ga", 0.169, 0.3382, 0.6222], ["Ga", 0.3409, 0.6696, 0.6216], ["Ga", 0.3297, 0.1735, 0.6211], ["Ga", 0.5085, 0.5018, 0.622], ["Ga", 0.6726, 0.8398, 0.6223], ["Ga", 0.5001, 0.0085, 0.6205], ["Ga", 0.6714, 0.3355, 0.6183], ["Ga", 0.8403, 0.6694, 0.6195], ["Ga", 0.8345, 0.1706, 0.6173], ["N", 0.1743, 0.6738, 0.6073], ["N", 0.3322, 0.0058, 0.6076], ["N", 0.1672, 0.1739, 0.6063], ["N", 0.3393, 0.5022, 0.6081], ["N", 0.5038, 0.8402, 0.609], ["N", 0.5016, 0.333, 0.6068], ["N", 0.6729, 0.6733, 0.6078], ["N", 0.8323, 0.002, 0.6059], ["N", 0.666, 0.1684, 0.6051], ["N", 0.8388, 0.5028, 0.6055], ["N", 0.0003, 0.8386, 0.606], ["N", 0.0047, 0.3349, 0.6057], ["Ga", 0.1686, 0.6682, 0.5632], ["Ga", 0.3333, 0.0012, 0.5633], ["Ga", 0.1667, 0.1679, 0.5632], ["Ga", 0.334, 0.4996, 0.5639], ["Ga", 0.5008, 0.8342, 0.5639], ["Ga", 0.4995, 0.3331, 0.5633], ["Ga", 0.6672, 0.6677, 0.5637], ["Ga", 0.8329, 0.9992, 0.5629], ["Ga", 0.6662, 0.1667, 0.5622], ["Ga", 0.8339, 0.5005, 0.5623], ["Ga", 0.9996, 0.8341, 0.5628], ["Ga", 0.0014, 0.3333, 0.5624], ["N", 0.0, 0.5, 0.5492], ["N", 0.1667, 0.8333, 0.5492], ["N", 0.0, 0.0, 0.5492], ["N", 0.1667, 0.3333, 0.5492], ["N", 0.3333, 0.6667, 0.5492], ["N", 0.3333, 0.1667, 0.5492], ["N", 0.5, 0.5, 0.5492], ["N", 0.6667, 0.8333, 0.5492], ["N", 0.5, 0.0, 0.5492], ["N", 0.6667, 0.3333, 0.5492], ["N", 0.8333, 0.6667, 0.5492], ["N", 0.8333, 0.1667, 0.5492], ["Ga", 0.0, 0.5, 0.5059], ["Ga", 0.1667, 0.8333, 0.5059], ["Ga", 0.0, 0.0, 0.5059], ["Ga", 0.1667, 0.3333, 0.5059], ["Ga", 0.3333, 0.6667, 0.5059], ["Ga", 0.3333, 0.1667, 0.5059], ["Ga", 0.5, 0.5, 0.5059], ["Ga", 0.6667, 0.8333, 0.5059], ["Ga", 0.5, 0.0, 0.5059], ["Ga", 0.6667, 0.3333, 0.5059], ["Ga", 0.8333, 0.6667, 0.5059], ["Ga", 0.8333, 0.1667, 0.5059], ["N", 0.1667, 0.6667, 0.4917], ["N", 0.3333, 1.0, 0.4917], ["N", 0.1667, 0.1667, 0.4917], ["N", 0.3333, 0.5, 0.4917], ["N", 0.5, 0.8333, 0.4917], ["N", 0.5, 0.3333, 0.4917], ["N", 0.6667, 0.6667, 0.4917], ["N", 0.8333, 1.0, 0.4917], ["N", 0.6667, 0.1667, 0.4917], ["N", 0.8333, 0.5, 0.4917], ["N", 0.0, 0.8333, 0.4917], ["N", 1.0, 0.3333, 0.4917], ["Ga", 0.1667, 0.6667, 0.4484], ["Ga", 0.3333, 1.0, 0.4484], ["Ga", 0.1667, 0.1667, 0.4484], ["Ga", 0.3333, 0.5, 0.4484], ["Ga", 0.5, 0.8333, 0.4484], ["Ga", 0.5, 0.3333, 0.4484], ["Ga", 0.6667, 0.6667, 0.4484], ["Ga", 0.8333, 1.0, 0.4484], ["Ga", 0.6667, 0.1667, 0.4484], ["Ga", 0.8333, 0.5, 0.4484], ["Ga", 0.0, 0.8333, 0.4484], ["Ga", 1.0, 0.3333, 0.4484], ["N", 0.0, 0.5, 0.4343], ["N", 0.1667, 0.8333, 0.4343], ["N", 0.0, 0.0, 0.4343], ["N", 0.1667, 0.3333, 0.4343], ["N", 0.3333, 0.6667, 0.4343], ["N", 0.3333, 0.1667, 0.4343], ["N", 0.5, 0.5, 0.4343], ["N", 0.6667, 0.8333, 0.4343], ["N", 0.5, 0.0, 0.4343], ["N", 0.6667, 0.3333, 0.4343], ["N", 0.8333, 0.6667, 0.4343], ["N", 0.8333, 0.1667, 0.4343], ["Ga", 0.0, 0.5, 0.3909], ["Ga", 0.1667, 0.8333, 0.3909], ["Ga", 0.0, 0.0, 0.3909], ["Ga", 0.1667, 0.3333, 0.3909], ["Ga", 0.3333, 0.6667, 0.3909], ["Ga", 0.3333, 0.1667, 0.3909], ["Ga", 0.5, 0.5, 0.3909], ["Ga", 0.6667, 0.8333, 0.3909], ["Ga", 0.5, 0.0, 0.3909], ["Ga", 0.6667, 0.3333, 0.3909], ["Ga", 0.8333, 0.6667, 0.3909], ["Ga", 0.8333, 0.1667, 0.3909], ["N", 0.1667, 0.6667, 0.3768], ["N", 0.3333, 1.0, 0.3768], ["N", 0.1667, 0.1667, 0.3768], ["N", 0.3333, 0.5, 0.3768], ["N", 0.5, 0.8333, 0.3768], ["N", 0.5, 0.3333, 0.3768], ["N", 0.6667, 0.6667, 0.3768], ["N", 0.8333, 1.0, 0.3768], ["N", 0.6667, 0.1667, 0.3768], ["N", 0.8333, 0.5, 0.3768], ["N", 0.0, 0.8333, 0.3768], ["N", 1.0, 0.3333, 0.3768], ["H", 0.3333, 1.0, 0.3542], ["H", 0.1667, 0.1667, 0.3542], ["H", 0.3333, 0.5, 0.3542], ["H", 0.5, 0.8333, 0.3542], ["H", 0.6667, 0.6667, 0.3542], ["H", 0.6667, 0.1667, 0.3542], ["H", 0.8333, 0.5, 0.3542], ["H", 0.0, 0.8333, 0.3542], ["H", 1.0, 0.3333, 0.3542], ["Ga", 0.9995, 0.4959, 0.0015], ["Ga", 0.1653, 0.8306, 0.9975], ["Ga", 0.9933, 0.9955, 0.0002], ["Ga", 0.16, 0.3252, 0.0026], ["Ga", 0.3336, 0.6635, 0.0015], ["Ga", 0.3261, 0.1641, 0.9987], ["Ga", 0.5002, 0.4961, 0.0024], ["Ga", 0.6671, 0.8273, 0.0023], ["Ga", 0.5012, 0.999, 0.0009], ["Ga", 0.6627, 0.3304, 0.0008], ["Ga", 0.8304, 0.6604, 0.9999], ["Ga", 0.8322, 0.1677, 0.9988], ["N", 0.1672, 0.6663, 0.0135], ["N", 0.3309, 0.9974, 0.0121], ["N", 0.1595, 0.1603, 0.0146], ["N", 0.3295, 0.4928, 0.014], ["N", 0.4998, 0.8314, 0.0142], ["N", 0.4942, 0.3269, 0.0146], ["N", 0.6651, 0.6611, 0.0156], ["N", 0.8306, 0.0001, 0.0139], ["N", 0.666, 0.1658, 0.0139], ["N", 0.8319, 0.4925, 0.015], ["N", 0.9998, 0.8316, 0.0128], ["N", 0.9991, 0.331, 0.015], ["Ga", 0.1665, 0.6673, 0.0574], ["Ga", 0.3324, 0.9995, 0.0568], ["Ga", 0.1659, 0.1654, 0.058], ["Ga", 0.3329, 0.499, 0.0581], ["Ga", 0.5003, 0.8336, 0.0579], ["Ga", 0.4992, 0.3319, 0.0578], ["Ga", 0.6671, 0.666, 0.0584], ["Ga", 0.8336, 0.0009, 0.0575], ["Ga", 0.6672, 0.1671, 0.0575], ["Ga", 0.8329, 0.4989, 0.0579], ["Ga", 0.0002, 0.8331, 0.0569], ["Ga", 0.9994, 0.333, 0.0582], ["N", 0.0, 0.5, 0.0716], ["N", 0.1667, 0.8333, 0.0716], ["N", 0.0, 0.0, 0.0716], ["N", 0.1667, 0.3333, 0.0716], ["N", 0.3333, 0.6667, 0.0716], ["N", 0.3333, 0.1667, 0.0716], ["N", 0.5, 0.5, 0.0716], ["N", 0.6667, 0.8333, 0.0716], ["N", 0.5, 0.0, 0.0716], ["N", 0.6667, 0.3333, 0.0716], ["N", 0.8333, 0.6667, 0.0716], ["N", 0.8333, 0.1667, 0.0716], ["Ga", 0.0, 0.5, 0.1149], ["Ga", 0.1667, 0.8333, 0.1149], ["Ga", 0.0, 0.0, 0.1149], ["Ga", 0.1667, 0.3333, 0.1149], ["Ga", 0.3333, 0.6667, 0.1149], ["Ga", 0.3333, 0.1667, 0.1149], ["Ga", 0.5, 0.5, 0.1149], ["Ga", 0.6667, 0.8333, 0.1149], ["Ga", 0.5, 0.0, 0.1149], ["Ga", 0.6667, 0.3333, 0.1149], ["Ga", 0.8333, 0.6667, 0.1149], ["Ga", 0.8333, 0.1667, 0.1149], ["N", 0.1667, 0.6667, 0.1291], ["N", 0.3333, 1.0, 0.1291], ["N", 0.1667, 0.1667, 0.1291], ["N", 0.3333, 0.5, 0.1291], ["N", 0.5, 0.8333, 0.1291], ["N", 0.5, 0.3333, 0.1291], ["N", 0.6667, 0.6667, 0.1291], ["N", 0.8333, 1.0, 0.1291], ["N", 0.6667, 0.1667, 0.1291], ["N", 0.8333, 0.5, 0.1291], ["N", 0.0, 0.8333, 0.1291], ["N", 1.0, 0.3333, 0.1291], ["Ga", 0.1667, 0.6667, 0.1724], ["Ga", 0.3333, 1.0, 0.1724], ["Ga", 0.1667, 0.1667, 0.1724], ["Ga", 0.3333, 0.5, 0.1724], ["Ga", 0.5, 0.8333, 0.1724], ["Ga", 0.5, 0.3333, 0.1724], ["Ga", 0.6667, 0.6667, 0.1724], ["Ga", 0.8333, 1.0, 0.1724], ["Ga", 0.6667, 0.1667, 0.1724], ["Ga", 0.8333, 0.5, 0.1724], ["Ga", 0.0, 0.8333, 0.1724], ["Ga", 1.0, 0.3333, 0.1724], ["N", 0.0, 0.5, 0.1866], ["N", 0.1667, 0.8333, 0.1866], ["N", 0.0, 0.0, 0.1866], ["N", 0.1667, 0.3333, 0.1866], ["N", 0.3333, 0.6667, 0.1866], ["N", 0.3333, 0.1667, 0.1866], ["N", 0.5, 0.5, 0.1866], ["N", 0.6667, 0.8333, 0.1866], ["N", 0.5, 0.0, 0.1866], ["N", 0.6667, 0.3333, 0.1866], ["N", 0.8333, 0.6667, 0.1866], ["N", 0.8333, 0.1667, 0.1866], ["Ga", 0.0, 0.5, 0.2299], ["Ga", 0.1667, 0.8333, 0.2299], ["Ga", 0.0, 0.0, 0.2299], ["Ga", 0.1667, 0.3333, 0.2299], ["Ga", 0.3333, 0.6667, 0.2299], ["Ga", 0.3333, 0.1667, 0.2299], ["Ga", 0.5, 0.5, 0.2299], ["Ga", 0.6667, 0.8333, 0.2299], ["Ga", 0.5, 0.0, 0.2299], ["Ga", 0.6667, 0.3333, 0.2299], ["Ga", 0.8333, 0.6667, 0.2299], ["Ga", 0.8333, 0.1667, 0.2299], ["N", 0.1667, 0.6667, 0.244], ["N", 0.3333, 1.0, 0.244], ["N", 0.1667, 0.1667, 0.244], ["N", 0.3333, 0.5, 0.244], ["N", 0.5, 0.8333, 0.244], ["N", 0.5, 0.3333, 0.244], ["N", 0.6667, 0.6667, 0.244], ["N", 0.8333, 1.0, 0.244], ["N", 0.6667, 0.1667, 0.244], ["N", 0.8333, 0.5, 0.244], ["N", 0.0, 0.8333, 0.244], ["N", 1.0, 0.3333, 0.244], ["H", 0.3333, 1.0, 0.2666], ["H", 0.1667, 0.1667, 0.2666], ["H", 0.3333, 0.5, 0.2666], ["H", 0.5, 0.8333, 0.2666], ["H", 0.6667, 0.6667, 0.2666], ["H", 0.6667, 0.1667, 0.2666], ["H", 0.8333, 0.5, 0.2666], ["H", 0.0, 0.8333, 0.2666], ["H", 1.0, 0.3333, 0.2666], ["O", 0.0215, 0.5014, 0.9591], ["O", 0.6298, 0.0079, 0.7639], ["O", 0.8578, 0.2097, 0.9593], ["O", 0.6774, 0.8144, 0.9617], ["Al", 0.0338, 0.6567, 0.8783], ["Al", 0.7596, 0.4202, 0.8926], ["Al", 0.818, 0.911, 0.9373], ["Al", 0.68, 0.1874, 0.6779], ["O", 0.3139, 0.1494, 0.7623], ["N", 0.3707, 0.9617, 0.7261], ["O", 0.7569, 0.8669, 0.7449], ["Al", 0.6895, 0.121, 0.7964], ["Al", 0.7011, 0.495, 0.6742], ["N", 0.7416, 0.9942, 0.8128], ["O", 0.4743, 0.8094, 0.7141], ["Zr", 0.3453, 0.5833, 0.8772], ["Al", 0.4053, 0.7154, 0.8113], ["Al", 0.1836, 0.2052, 0.8695], ["O", 0.5308, 0.1223, 0.8016], ["O", 0.105, 0.0889, 0.9024], ["O", 0.1483, 0.7991, 0.9549], ["O", 0.1415, 0.8694, 0.7722], ["O", 0.7741, 0.0525, 0.8677], ["O", 0.5038, 0.5328, 0.8643], ["O", 0.6267, 0.3435, 0.8579], ["Al", 0.1664, 0.7341, 0.7851], ["O", 0.0169, 0.5839, 0.7946], ["O", 0.7292, 0.7716, 0.8538], ["O", 0.2813, 0.5426, 0.8035], ["O", 0.2948, 0.1755, 0.6626], ["Al", 0.5554, 0.1604, 0.9387], ["O", 0.5449, 0.7217, 0.7895], ["O", 0.8999, 0.8213, 0.7101], ["O", 0.32, 0.8181, 0.8092], ["N", 0.9539, 0.2987, 0.8289], ["O", 0.6676, 0.5133, 0.9058], ["Zr", 0.5668, 0.5282, 0.7873], ["N", 0.9917, 0.0247, 0.6617], ["O", 0.1704, 0.0047, 0.7077], ["Al", 0.8264, 0.0397, 0.6795], ["O", 0.5037, 0.0641, 0.6615], ["O", 0.4546, 0.3502, 0.8146], ["Al", 0.0309, 0.9037, 0.6816], ["O", 0.1507, 0.5888, 0.8713], ["N", 0.1876, 0.3695, 0.8563], ["O", 0.7188, 0.6294, 0.7624], ["O", 0.8906, 0.4688, 0.8616], ["Al", 0.5565, 0.9856, 0.7281], ["O", 0.3542, 0.7964, 0.9129], ["N", 0.8319, 0.3008, 0.8106], ["O", 0.9625, 0.7554, 0.8589], ["O", 0.3592, 0.2261, 0.8721], ["Al", 0.2436, 0.5217, 0.7607], ["O", 0.1564, 0.3243, 0.9563], ["O", 0.4619, 0.0205, 0.8592], ["O", 0.3604, 0.6486, 0.664], ["Al", 0.7735, 0.418, 0.8312], ["O", 0.2628, 0.2784, 0.7156], ["O", 0.3716, 0.6499, 0.9614], ["O", 0.2591, 0.5183, 0.7176], ["O", 0.0618, 0.0588, 0.7567], ["O", 0.1652, 0.351, 0.6652], ["Al", 0.2674, 0.8871, 0.9227], ["O", 0.1708, 0.2356, 0.7958], ["Zr", 0.3879, 0.1032, 0.6909], ["O", 0.2824, 0.1559, 0.9594], ["Al", 0.1894, 0.5204, 0.681], ["Al", 0.0072, 0.894, 0.8887], ["Al", 0.1408, 0.1429, 0.9414], ["O", 0.4943, 0.4852, 0.9595], ["Al", 0.9395, 0.4188, 0.7778], ["O", 0.1515, 0.6638, 0.7011], ["O", 0.1272, 0.8347, 0.8977], ["O", 0.9796, 0.0124, 0.9572], ["Al", 0.4842, 0.1526, 0.8823], ["Al", 0.2308, 0.985, 0.7436], ["O", 0.7047, 0.3461, 0.6599], ["Al", 0.66, 0.8869, 0.8481], ["Al", 0.9999, 0.3449, 0.9422], ["O", 0.0787, 0.3846, 0.7711], ["O", 0.5599, 0.5043, 0.6606], ["O", 0.6951, 0.0707, 0.7033], ["Al", 0.4837, 0.3749, 0.8526], ["O", 0.9125, 0.8577, 0.8046], ["O", 0.8692, 0.6369, 0.6619], ["O", 0.4777, 0.7644, 0.8469], ["Al", 0.5221, 0.7328, 0.6856], ["Al", 0.34, 0.4853, 0.9481], ["O", 0.5662, 0.3551, 0.7666], ["N", 0.6651, 0.228, 0.9045], ["Al", 0.66, 0.663, 0.8877], ["Al", 0.6539, 0.4948, 0.9458], ["Al", 0.3849, 0.4639, 0.7188], ["O", 0.0398, 0.0752, 0.8453], ["O", 0.93, 0.5636, 0.9097], ["Al", 0.9801, 0.6339, 0.9455], ["O", 0.3643, 0.4448, 0.7588], ["Al", 0.2175, 0.2404, 0.7563], ["Al", 0.7765, 0.1445, 0.9011], ["O", 0.813, 0.1675, 0.6576], ["O", 0.9627, 0.1145, 0.7083], ["Al", 0.732, 0.6875, 0.7263], ["O", 0.2568, 0.6891, 0.758], ["O", 0.6186, 0.3203, 0.959], ["N", 0.823, 0.6261, 0.9599], ["O", 0.1264, 0.8344, 0.6615], ["Al", 0.0363, 0.6562, 0.6736], ["O", 0.2955, 0.4684, 0.9118], ["O", 0.5496, 0.62, 0.711], ["O", 0.5806, 0.2362, 0.709], ["Al", 0.4406, 0.2133, 0.7912], ["Al", 0.8389, 0.7319, 0.8314], ["Al", 0.9263, 0.975, 0.7319], ["O", 0.9565, 0.3014, 0.9026], ["Al", 0.393, 0.9891, 0.8249], ["Al", 0.1459, 0.3667, 0.8135], ["O", 0.8427, 0.8226, 0.9068], ["Al", 0.8953, 0.1095, 0.8375], ["O", 0.7381, 0.5545, 0.8195], ["O", 0.7244, 0.9916, 0.9222], ["Zr", 0.1, 0.0185, 0.8006], ["Al", 0.0311, 0.4012, 0.8662], ["Al", 0.6784, 0.3745, 0.7365], ["O", 0.7228, 0.5211, 0.7126], ["Zr", 0.5192, 0.8291, 0.9357], ["Al", 0.1371, 0.1902, 0.6835], ["O", 0.6756, 0.8579, 0.6659], ["O", 0.8179, 0.3665, 0.75], ["O", 0.2866, 0.0603, 0.8172], ["O", 0.3961, 0.0682, 0.917], ["O", 0.0468, 0.5151, 0.6585], ["O", 0.5207, 0.0059, 0.9592], ["Al", 0.2999, 0.7678, 0.7224], ["O", 0.5454, 0.7122, 0.9041], ["Al", 0.6851, 0.8874, 0.7778]]}, "definitions": "The barrier for holes is the channel's valence edge less the insulator's, and that for electrons is the insulator's conduction edge less the channel's. By our own rule, the glass's valence edge passes over one filled level for every 20 anions, which in oxides usually puts it 0.2 to 0.7 eV under the highest, and with nitrogen can put it further. Its conduction edge passes over up to as many empty levels that are spread over fewer than ten atoms.", "run_times": ["r²SCAN and HSE06 on the channel's crystal (4 atoms): 11 s on 16 vCPUs (Intel Xeon).", "melt, quench and vibrations of the glass with PET-MAD, 6 runs (124 atoms): 1,903 to 2,320 s each on 4 vCPUs (AMD EPYC).", "r²SCAN relaxation of the glass in the DFT code, 6 runs (124 atoms): 121 to 415 s each on 16 vCPUs (AMD EPYC, Intel Xeon).", "levels of the glass in the DFT code, once with HSE06 and twice with dielectric-dependent PBE0, 6 runs (124 atoms): 159 to 319 s each on 16 vCPUs (AMD EPYC, Intel Xeon).", "melt and quench of the insulator on the channel with PET-MAD, 10 runs (303 atoms): 1,510 to 3,004 s each on 16 vCPUs (AMD EPYC).", "r²SCAN relaxation of the stack in the DFT code, 10 runs (393 atoms): 268 to 513 s each on 16 vCPUs (AMD EPYC, Intel Xeon)."]}